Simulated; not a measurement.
{"formula": "FeAu3O6", "space_group": "C2/m", "property": "electric field gradients and quadrupole couplings", "method": {"name": "r²SCAN+U (U = 2.5 eV on Fe)", "program": "dft", "known_error": "These runs use the DFT code's usual PAW data, as the ground state did."}, "notes": ["The gradients are for atoms at rest. Vzz is the tensor's principal value of largest size. A coupling is the size of eQVzz/h, for the isotope's tabulated quadrupole moment Q (Stone, IAEA, INDC(NDS)-0833, 2021). A site's number counts its element's sites in the structure's order.", "Spin–orbit coupling is left out, which can move the gradients at and beside Au. In our tests it moved some heavy elements' by next to nothing, and Bi's in Bi₂Se₃ by over half.", "The gradients are those of the magnetic state, whose order, uneven filling of the orbitals or slight distortion can give a site a gradient or an asymmetry that the structure's symmetry forbids. Where it makes a site's atoms differ, the largest is given. An NQR line leaves out the hyperfine field of that order, which would split it.", "The remaining notes are on the crystal's structure and ground state.", "In our tests on oxides, the gap in r²SCAN with a U missed measured ones by 0.5 eV on average, and was about as often too wide as too narrow.", "r²SCAN+U can choose the wrong magnetic order, or give one to a crystal that really has none."], "caution": "Some of these results are doubtful; see the notes after them.", "structure": {"cell": {"a": 9.36, "b": 6.309, "c": 4.382, "beta": 90.78}, "sites": [["Fe", "2a", 0, 0, 0], ["Au", "2b", 0, 0.5, 0], ["Au", "4f", 0.25, 0.25, 0.5], ["O", "4i", 0.1721, 0, 0.7172], ["O", "8j", 0.0837, 0.2486, 0.217]], "relaxed_in": "r²SCAN+U (U = 2.5 eV on Fe)", "starting_structure": "a guess, made by putting other elements into another crystal's structure, and relaxing or resizing it with learned potentials"}, "values": {"sites": {"Fe": {"Vzz_1e21_V_per_m2": 3.91, "asymmetry": 0.95}, "Au1": {"Vzz_1e21_V_per_m2": 10.7, "asymmetry": 0.52, "Vzz_axis": "at 54° to its shortest bond (to O)", "isotope": "197Au", "quadrupole_coupling_size_MHz": 141, "highest_NQR_line_MHz": 73.5}, "Au2": {"Vzz_1e21_V_per_m2": 17.0, "asymmetry": 0.2, "Vzz_axis": "at 90° to its shortest bond (to O)", "isotope": "197Au", "quadrupole_coupling_size_MHz": 225, "highest_NQR_line_MHz": 114}, "O1": {"Vzz_1e21_V_per_m2": -16.8, "asymmetry": 0.23, "isotope": "17O", "quadrupole_coupling_size_MHz": 10.4, "highest_NQR_line_MHz": 3.09}, "O2": {"Vzz_1e21_V_per_m2": -15.7, "asymmetry": 0.65, "isotope": "17O", "quadrupole_coupling_size_MHz": 9.73, "highest_NQR_line_MHz": 2.73}}}, "ground_state": {"method": "r²SCAN+U", "program": "dft", "energy_above_hull_meV_per_atom": 0, "magnetic_order": "antiferromagnetic"}, "notes_on_the_results": {"notes": ["By Löwdin's projections in the DFT code, Au1's d orbitals hold 9.00 electrons, and dxy + dx²−y² − (dxz + dyz)/2 − dz² is +0.25, with z along the axis of Vzz; Au2's d orbitals hold 8.96 electrons, and dxy + dx²−y² − (dxz + dyz)/2 − dz² is −0.65, with z along the axis of Vzz. These counts move charge from anions to cations, so they compare only between sites with like neighbours, and to about 0.03 electron. A positive imbalance makes Vzz more positive, but uneven p orbitals, which aren't counted, often outweigh it.", "The gradient at Au1 and Au2 is less sure than the known error says. Those of linear gold(I) were 11 to 38% too small, and those of square-planar gold(III) up to 1.9 mm/s off, most of all where the measured one is near zero.", "Where the asymmetry is near 1, Vzz's sign and axis say little."]}, "run_times": {"this_property": ["r²SCAN+U single point with electric field gradients (20 atoms, 144 k-points, spin-polarised): 85 s on 4 vCPUs (Intel Xeon).", "r²SCAN+U single point (20 atoms, 144 k-points, spin-polarised): 34 s on 16 vCPUs (AMD EPYC).", "Together these used 15 vCPU-minutes."]}}